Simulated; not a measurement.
{"material": "amorphous Al₀.₈Ga₀.₂O₁.₂₉N₀.₁₄ on GaN", "family": "amorphous insulators on GaN and silicon carbide", "design": {"channel": "GaN", "host": "Al", "guest": "Ga", "share": 0.2, "nitrogen": 0.1}, "what": "one periodic stack of amorphous Al₀.₈Ga₀.₂O₁.₂₉N₀.₁₄ and GaN(0001), with two interfaces", "formula": "Al44Ga131H18N129O78", "method": "Quenched from the melt with the learned potential PET-MAD, and partly relaxed in r²SCAN with the channel's inner planes held. The barriers use this stack's line-up, HSE06 edges for the channel, and dielectric-dependent PBE0 edges for the vibrating glass. The channel is two mirrored halves, whose backs are capped with hydrogen and face each other across a gap.", "check_against_measurements": {"summary": "Barriers for holes were compared with 18 photoemission values from three groups, mostly of simple oxides on GaN. A change of insulator within one group's values was 0.63 eV off, against 1.03 eV for predicting no change, but among the metal oxides alone it was hardly better than predicting no change. Barriers for electrons failed the same check (1.6 eV off, no better than no change), and oxynitrides, the interface's own dipole and the other properties are unchecked.", "properties": {"barrier for holes": {"bar": "missed, with an error in a change of 0.63 eV, where 0.5 was allowed and predicting no change gives 1.03", "least_change_taken_as_resolved": "0.65 eV"}}, "failed": {"barrier for electrons": "an error in a change of 1.63 eV, against a bar of 0.50 and 1.60 for predicting no change"}}, "known_limit": "Against 12 measured cases on GaN and SiC, ten of this method's conduction edges were within about 0.8 eV, as often high as low. MgO's was about 3 eV too low, and that of an oxide of Al and Ti 1.5 eV too high. So a change in the barrier for electrons between insulators was no better than predicting none.", "caveats": ["By our own rule, a cell is partly crystallised if its cations' strongest Bragg peak is over half a perfect crystal's. Glassy ones have 0.15 to 0.4 of it, and some lie between.", "The hybrid's gaps of these glasses can miss those of real films by about 2 eV either way. Silica's is 9.9 eV against a measured 8.9 (Afanas'ev and Stesmans, 2000), and MgO's barriers on GaN are 2.3 eV for holes and 0.1 for electrons, against a measured 1.2 and 2.8 (Supardan and colleagues, 2019)."], "against_photoemission": "This very pair wasn't compared. In the check's Al₂O₃ on GaN, the insulator's conduction edge over the channel's valence edge is 0.13 eV above the median of 3 series of measurements (whose values span 0.8 eV), and the barrier for holes is within 0.1 eV of the median of 2 series of measurements (whose values span 0.8 eV). Nitrogen moves the valence edge, and this design may miss by another amount.", "quench_ps": 14.1, "partly_crystallised": false, "strongest_bragg_peak_of_the_cations": 0.242, "barriers_ev": {"electrons": 1.518, "holes": 1.45}, "r2scan_gap_at_one_k_point_ev": 1.95, "largest_force_left_ev_angstrom": 0.052, "structure_from_learned_potential": {"lattice_angstrom": [[9.567, 5.524, 0.0], [-9.567, 5.524, 0.0], [0.0, 0.0, 45.875]], "sites_fractional": [["Ga", 0.99, 0.5047, 0.6137], ["Ga", 0.1662, 0.8355, 0.6107], ["Ga", 0.9955, 0.0018, 0.6118], ["Ga", 0.1684, 0.3505, 0.614], ["Ga", 0.3391, 0.6795, 0.6111], ["Ga", 0.3216, 0.167, 0.6121], ["Ga", 0.4956, 0.5032, 0.6089], ["Ga", 0.6644, 0.8307, 0.6114], ["Ga", 0.5096, 0.0067, 0.6123], ["Ga", 0.6601, 0.3355, 0.6087], ["Ga", 0.8277, 0.6665, 0.61], ["Ga", 0.8419, 0.179, 0.613], ["N", 0.1643, 0.6685, 0.5986], ["N", 0.3371, 0.0051, 0.5996], ["N", 0.1588, 0.1743, 0.5982], ["N", 0.3312, 0.5083, 0.5965], ["N", 0.5054, 0.8427, 0.5967], ["N", 0.4896, 0.3312, 0.5973], ["N", 0.6643, 0.6689, 0.5957], ["N", 0.8301, 0.0042, 0.5991], ["N", 0.6724, 0.173, 0.5976], ["N", 0.8281, 0.5014, 0.5961], ["N", 0.9982, 0.8363, 0.5977], ["N", 0.0021, 0.345, 0.598], ["Ga", 0.166, 0.6658, 0.5556], ["Ga", 0.3346, 0.001, 0.5557], ["Ga", 0.1654, 0.1685, 0.5555], ["Ga", 0.332, 0.5005, 0.5547], ["Ga", 0.5008, 0.8343, 0.5547], ["Ga", 0.4982, 0.3328, 0.5546], ["Ga", 0.6665, 0.6672, 0.5541], ["Ga", 0.8328, 0.0008, 0.5557], ["Ga", 0.668, 0.1669, 0.5551], ["Ga", 0.8338, 0.5003, 0.5544], ["Ga", 0.9996, 0.8338, 0.5549], ["Ga", 0.0009, 0.3352, 0.5557], ["N", 0.0, 0.5, 0.541], ["N", 0.1667, 0.8333, 0.541], ["N", 0.0, 0.0, 0.541], ["N", 0.1667, 0.3333, 0.541], ["N", 0.3333, 0.6667, 0.541], ["N", 0.3333, 0.1667, 0.541], ["N", 0.5, 0.5, 0.541], ["N", 0.6667, 0.8333, 0.541], ["N", 0.5, 0.0, 0.541], ["N", 0.6667, 0.3333, 0.541], ["N", 0.8333, 0.6667, 0.541], ["N", 0.8333, 0.1667, 0.541], ["Ga", 0.0, 0.5, 0.4984], ["Ga", 0.1667, 0.8333, 0.4984], ["Ga", 0.0, 0.0, 0.4984], ["Ga", 0.1667, 0.3333, 0.4984], ["Ga", 0.3333, 0.6667, 0.4984], ["Ga", 0.3333, 0.1667, 0.4984], ["Ga", 0.5, 0.5, 0.4984], ["Ga", 0.6667, 0.8333, 0.4984], ["Ga", 0.5, 0.0, 0.4984], ["Ga", 0.6667, 0.3333, 0.4984], ["Ga", 0.8333, 0.6667, 0.4984], ["Ga", 0.8333, 0.1667, 0.4984], ["N", 0.1667, 0.6667, 0.4844], ["N", 0.3333, 1.0, 0.4844], ["N", 0.1667, 0.1667, 0.4844], ["N", 0.3333, 0.5, 0.4844], ["N", 0.5, 0.8333, 0.4844], ["N", 0.5, 0.3333, 0.4844], ["N", 0.6667, 0.6667, 0.4844], ["N", 0.8333, 1.0, 0.4844], ["N", 0.6667, 0.1667, 0.4844], ["N", 0.8333, 0.5, 0.4844], ["N", 0.0, 0.8333, 0.4844], ["N", 1.0, 0.3333, 0.4844], ["Ga", 0.1667, 0.6667, 0.4418], ["Ga", 0.3333, 1.0, 0.4418], ["Ga", 0.1667, 0.1667, 0.4418], ["Ga", 0.3333, 0.5, 0.4418], ["Ga", 0.5, 0.8333, 0.4418], ["Ga", 0.5, 0.3333, 0.4418], ["Ga", 0.6667, 0.6667, 0.4418], ["Ga", 0.8333, 1.0, 0.4418], ["Ga", 0.6667, 0.1667, 0.4418], ["Ga", 0.8333, 0.5, 0.4418], ["Ga", 0.0, 0.8333, 0.4418], ["Ga", 1.0, 0.3333, 0.4418], ["N", 0.0, 0.5, 0.4278], ["N", 0.1667, 0.8333, 0.4278], ["N", 0.0, 0.0, 0.4278], ["N", 0.1667, 0.3333, 0.4278], ["N", 0.3333, 0.6667, 0.4278], ["N", 0.3333, 0.1667, 0.4278], ["N", 0.5, 0.5, 0.4278], ["N", 0.6667, 0.8333, 0.4278], ["N", 0.5, 0.0, 0.4278], ["N", 0.6667, 0.3333, 0.4278], ["N", 0.8333, 0.6667, 0.4278], ["N", 0.8333, 0.1667, 0.4278], ["Ga", 0.0, 0.5, 0.3852], ["Ga", 0.1667, 0.8333, 0.3852], ["Ga", 0.0, 0.0, 0.3852], ["Ga", 0.1667, 0.3333, 0.3852], ["Ga", 0.3333, 0.6667, 0.3852], ["Ga", 0.3333, 0.1667, 0.3852], ["Ga", 0.5, 0.5, 0.3852], ["Ga", 0.6667, 0.8333, 0.3852], ["Ga", 0.5, 0.0, 0.3852], ["Ga", 0.6667, 0.3333, 0.3852], ["Ga", 0.8333, 0.6667, 0.3852], ["Ga", 0.8333, 0.1667, 0.3852], ["N", 0.1667, 0.6667, 0.3712], ["N", 0.3333, 1.0, 0.3712], ["N", 0.1667, 0.1667, 0.3712], ["N", 0.3333, 0.5, 0.3712], ["N", 0.5, 0.8333, 0.3712], ["N", 0.5, 0.3333, 0.3712], ["N", 0.6667, 0.6667, 0.3712], ["N", 0.8333, 1.0, 0.3712], ["N", 0.6667, 0.1667, 0.3712], ["N", 0.8333, 0.5, 0.3712], ["N", 0.0, 0.8333, 0.3712], ["N", 1.0, 0.3333, 0.3712], ["H", 0.3333, 1.0, 0.349], ["H", 0.1667, 0.1667, 0.349], ["H", 0.3333, 0.5, 0.349], ["H", 0.5, 0.8333, 0.349], ["H", 0.6667, 0.6667, 0.349], ["H", 0.6667, 0.1667, 0.349], ["H", 0.8333, 0.5, 0.349], ["H", 0.0, 0.8333, 0.349], ["H", 1.0, 0.3333, 0.349], ["Ga", 0.007, 0.5057, 0.0012], ["Ga", 0.1757, 0.8348, 0.0012], ["Ga", 0.004, 0.9981, 0.0001], ["Ga", 0.1719, 0.3294, 0.9995], ["Ga", 0.3352, 0.6605, 0.9996], ["Ga", 0.3389, 0.1654, 0.9996], ["Ga", 0.5019, 0.4967, 0.9998], ["Ga", 0.673, 0.8364, 0.9995], ["Ga", 0.5091, 0.0, 0.0013], ["Ga", 0.6715, 0.3365, 0.9999], ["Ga", 0.8377, 0.6692, 0.0015], ["Ga", 0.841, 0.1711, 0.9979], ["N", 0.1723, 0.6685, 0.0153], ["N", 0.3419, 0.0009, 0.0146], ["N", 0.1702, 0.1633, 0.0141], ["N", 0.3369, 0.4947, 0.0147], ["N", 0.5043, 0.8304, 0.0134], ["N", 0.5048, 0.3331, 0.0142], ["N", 0.668, 0.6671, 0.0131], ["N", 0.8387, 0.0029, 0.0137], ["N", 0.6737, 0.1708, 0.0134], ["N", 0.8366, 0.5011, 0.0143], ["N", 0.0066, 0.8331, 0.0141], ["N", 0.0065, 0.3361, 0.0124], ["Ga", 0.1677, 0.6671, 0.0571], ["Ga", 0.3344, 0.0004, 0.0569], ["Ga", 0.1673, 0.1664, 0.0564], ["Ga", 0.3336, 0.4991, 0.0566], ["Ga", 0.5002, 0.8323, 0.0564], ["Ga", 0.5004, 0.3333, 0.0565], ["Ga", 0.666, 0.6666, 0.0564], ["Ga", 0.8341, 0.0007, 0.0562], ["Ga", 0.668, 0.1677, 0.0563], ["Ga", 0.8335, 0.4998, 0.0568], ["Ga", 0.0013, 0.8337, 0.0568], ["Ga", 0.001, 0.3334, 0.056], ["N", 0.0, 0.5, 0.0706], ["N", 0.1667, 0.8333, 0.0706], ["N", 0.0, 0.0, 0.0706], ["N", 0.1667, 0.3333, 0.0706], ["N", 0.3333, 0.6667, 0.0706], ["N", 0.3333, 0.1667, 0.0706], ["N", 0.5, 0.5, 0.0706], ["N", 0.6667, 0.8333, 0.0706], ["N", 0.5, 0.0, 0.0706], ["N", 0.6667, 0.3333, 0.0706], ["N", 0.8333, 0.6667, 0.0706], ["N", 0.8333, 0.1667, 0.0706], ["Ga", 0.0, 0.5, 0.1132], ["Ga", 0.1667, 0.8333, 0.1132], ["Ga", 0.0, 0.0, 0.1132], ["Ga", 0.1667, 0.3333, 0.1132], ["Ga", 0.3333, 0.6667, 0.1132], ["Ga", 0.3333, 0.1667, 0.1132], ["Ga", 0.5, 0.5, 0.1132], ["Ga", 0.6667, 0.8333, 0.1132], ["Ga", 0.5, 0.0, 0.1132], ["Ga", 0.6667, 0.3333, 0.1132], ["Ga", 0.8333, 0.6667, 0.1132], ["Ga", 0.8333, 0.1667, 0.1132], ["N", 0.1667, 0.6667, 0.1272], ["N", 0.3333, 1.0, 0.1272], ["N", 0.1667, 0.1667, 0.1272], ["N", 0.3333, 0.5, 0.1272], ["N", 0.5, 0.8333, 0.1272], ["N", 0.5, 0.3333, 0.1272], ["N", 0.6667, 0.6667, 0.1272], ["N", 0.8333, 1.0, 0.1272], ["N", 0.6667, 0.1667, 0.1272], ["N", 0.8333, 0.5, 0.1272], ["N", 0.0, 0.8333, 0.1272], ["N", 1.0, 0.3333, 0.1272], ["Ga", 0.1667, 0.6667, 0.1698], ["Ga", 0.3333, 1.0, 0.1698], ["Ga", 0.1667, 0.1667, 0.1698], ["Ga", 0.3333, 0.5, 0.1698], ["Ga", 0.5, 0.8333, 0.1698], ["Ga", 0.5, 0.3333, 0.1698], ["Ga", 0.6667, 0.6667, 0.1698], ["Ga", 0.8333, 1.0, 0.1698], ["Ga", 0.6667, 0.1667, 0.1698], ["Ga", 0.8333, 0.5, 0.1698], ["Ga", 0.0, 0.8333, 0.1698], ["Ga", 1.0, 0.3333, 0.1698], ["N", 0.0, 0.5, 0.1838], ["N", 0.1667, 0.8333, 0.1838], ["N", 0.0, 0.0, 0.1838], ["N", 0.1667, 0.3333, 0.1838], ["N", 0.3333, 0.6667, 0.1838], ["N", 0.3333, 0.1667, 0.1838], ["N", 0.5, 0.5, 0.1838], ["N", 0.6667, 0.8333, 0.1838], ["N", 0.5, 0.0, 0.1838], ["N", 0.6667, 0.3333, 0.1838], ["N", 0.8333, 0.6667, 0.1838], ["N", 0.8333, 0.1667, 0.1838], ["Ga", 0.0, 0.5, 0.2265], ["Ga", 0.1667, 0.8333, 0.2265], ["Ga", 0.0, 0.0, 0.2265], ["Ga", 0.1667, 0.3333, 0.2265], ["Ga", 0.3333, 0.6667, 0.2265], ["Ga", 0.3333, 0.1667, 0.2265], ["Ga", 0.5, 0.5, 0.2265], ["Ga", 0.6667, 0.8333, 0.2265], ["Ga", 0.5, 0.0, 0.2265], ["Ga", 0.6667, 0.3333, 0.2265], ["Ga", 0.8333, 0.6667, 0.2265], ["Ga", 0.8333, 0.1667, 0.2265], ["N", 0.1667, 0.6667, 0.2404], ["N", 0.3333, 1.0, 0.2404], ["N", 0.1667, 0.1667, 0.2404], ["N", 0.3333, 0.5, 0.2404], ["N", 0.5, 0.8333, 0.2404], ["N", 0.5, 0.3333, 0.2404], ["N", 0.6667, 0.6667, 0.2404], ["N", 0.8333, 1.0, 0.2404], ["N", 0.6667, 0.1667, 0.2404], ["N", 0.8333, 0.5, 0.2404], ["N", 0.0, 0.8333, 0.2404], ["N", 1.0, 0.3333, 0.2404], ["H", 0.3333, 1.0, 0.2626], ["H", 0.1667, 0.1667, 0.2626], ["H", 0.3333, 0.5, 0.2626], ["H", 0.5, 0.8333, 0.2626], ["H", 0.6667, 0.6667, 0.2626], ["H", 0.6667, 0.1667, 0.2626], ["H", 0.8333, 0.5, 0.2626], ["H", 0.0, 0.8333, 0.2626], ["H", 1.0, 0.3333, 0.2626], ["O", 0.6107, 0.0515, 0.8528], ["Ga", 0.378, 0.0865, 0.7779], ["N", 0.287, 0.6422, 0.7515], ["Ga", 0.8049, 0.6618, 0.8918], ["Al", 0.3452, 0.1385, 0.7119], ["O", 0.9755, 0.9761, 0.6532], ["O", 0.8041, 0.3584, 0.7621], ["Al", 0.5146, 0.005, 0.7261], ["O", 0.281, 0.9206, 0.8014], ["O", 0.228, 0.3363, 0.7452], ["O", 0.8791, 0.5604, 0.9088], ["O", 0.6778, 0.3817, 0.9589], ["Al", 0.1761, 0.6649, 0.9475], ["N", 0.7579, 0.6127, 0.8534], ["O", 0.0548, 0.8923, 0.7609], ["Al", 0.9064, 0.0724, 0.673], ["Al", 0.2447, 0.5146, 0.7832], ["Al", 0.3587, 0.5633, 0.6667], ["Ga", 0.289, 0.4652, 0.8693], ["O", 0.0062, 0.0077, 0.8592], ["O", 0.6705, 0.5249, 0.6934], ["Al", 0.966, 0.2146, 0.7884], ["Al", 0.0706, 0.2473, 0.7279], ["O", 0.0145, 0.1339, 0.8145], ["O", 0.5708, 0.0269, 0.6523], ["O", 0.1899, 0.3027, 0.9587], ["Al", 0.3661, 0.9997, 0.9468], ["O", 0.4818, 0.5157, 0.6484], ["Al", 0.5884, 0.5766, 0.8364], ["Al", 0.9111, 0.9334, 0.7608], ["Ga", 0.3496, 0.2482, 0.8341], ["Al", 0.1871, 0.6698, 0.8372], ["O", 0.7383, 0.0434, 0.907], ["Al", 0.6104, 0.1833, 0.6727], ["O", 0.1471, 0.8308, 0.6512], ["O", 0.8143, 0.9219, 0.7917], ["O", 0.3961, 0.9924, 0.9087], ["Al", 0.9426, 0.504, 0.7823], ["O", 0.3688, 0.2959, 0.6958], ["O", 0.9866, 0.7262, 0.6974], ["O", 0.7499, 0.0015, 0.6906], ["Al", 0.0404, 0.002, 0.895], ["Al", 0.772, 0.4727, 0.6696], ["Ga", 0.1232, 0.5552, 0.7286], ["Al", 0.3495, 0.8008, 0.7804], ["Al", 0.8979, 0.9431, 0.8273], ["Al", 0.8123, 0.2932, 0.7269], ["O", 0.4945, 0.2936, 0.9068], ["O", 0.509, 0.8106, 0.894], ["O", 0.7802, 0.3369, 0.859], ["O", 0.9698, 0.8317, 0.8183], ["Al", 0.1602, 0.1367, 0.9422], ["O", 0.7794, 0.6231, 0.6484], ["Al", 0.6555, 0.9461, 0.8741], ["Al", 0.5866, 0.8891, 0.673], ["N", 0.3477, 0.1542, 0.9584], ["Al", 0.449, 0.0008, 0.8315], ["N", 0.1936, 0.3939, 0.6566], ["N", 0.2964, 0.6132, 0.9608], ["N", 0.4765, 0.6109, 0.6991], ["O", 0.175, 0.6094, 0.6904], ["O", 0.6224, 0.6668, 0.8038], ["O", 0.7267, 0.892, 0.8445], ["O", 0.5235, 0.9998, 0.9596], ["Ga", 0.6278, 0.8392, 0.8028], ["Al", 0.6399, 0.6359, 0.6675], ["Al", 0.8317, 0.8218, 0.9422], ["O", 0.7441, 0.3183, 0.6947], ["O", 0.3376, 0.4393, 0.7959], ["O", 0.3911, 0.944, 0.7539], ["O", 0.282, 0.657, 0.8073], ["N", 0.9562, 0.503, 0.6551], ["Al", 0.3498, 0.3285, 0.7694], ["O", 0.2995, 0.1843, 0.7966], ["Al", 0.6874, 0.1965, 0.7794], ["O", 0.2247, 0.8392, 0.9611], ["O", 0.5056, 0.9014, 0.8032], ["Ga", 0.6361, 0.6484, 0.7637], ["Al", 0.3785, 0.133, 0.8915], ["O", 0.3861, 0.7176, 0.6499], ["Al", 0.9191, 0.6571, 0.8312], ["O", 0.0009, 0.5551, 0.962], ["O", 0.0077, 0.9824, 0.9597], ["O", 0.8131, 0.7547, 0.7452], ["Al", 0.8421, 0.5288, 0.9459], ["Al", 0.5013, 0.3261, 0.9438], ["Al", 0.0764, 0.6753, 0.6734], ["O", 0.1803, 0.6885, 0.9094], ["O", 0.638, 0.3195, 0.6486], ["O", 0.8195, 0.4997, 0.8089], ["O", 0.0631, 0.673, 0.8037], ["O", 0.5706, 0.7712, 0.7577], ["O", 0.7066, 0.8688, 0.9581], ["Al", 0.3193, 0.4748, 0.9462], ["Al", 0.0618, 0.1863, 0.8508], ["O", 0.0317, 0.1372, 0.9142], ["Al", 0.9663, 0.7401, 0.7342], ["O", 0.175, 0.5384, 0.8625], ["O", 0.9252, 0.8394, 0.9089], ["O", 0.9068, 0.2124, 0.6526], ["O", 0.0499, 0.4054, 0.7851], ["Al", 0.518, 0.6541, 0.8984], ["O", 0.2094, 0.0693, 0.9083], ["O", 0.6749, 0.1246, 0.7431], ["O", 0.6734, 0.684, 0.9141], ["O", 0.8037, 0.185, 0.8046], ["O", 0.3555, 0.5117, 0.9091], ["O", 0.5306, 0.3967, 0.8306], ["O", 0.9996, 0.6098, 0.7487], ["O", 0.3246, 0.8367, 0.852], ["O", 0.9159, 0.1957, 0.8637], ["O", 0.6607, 0.8008, 0.6521], ["O", 0.3862, 0.1979, 0.7475], ["Al", 0.1215, 0.9612, 0.6686], ["O", 0.0314, 0.6474, 0.8579], ["O", 0.2507, 0.1331, 0.6509], ["O", 0.3886, 0.1139, 0.8528], ["O", 0.5258, 0.4673, 0.7524], ["O", 0.481, 0.1063, 0.7003], ["O", 0.8241, 0.1648, 0.9583], ["O", 0.4823, 0.5981, 0.8612], ["O", 0.0661, 0.166, 0.694], ["Al", 0.4472, 0.709, 0.728], ["Ga", 0.6983, 0.4178, 0.8422], ["Al", 0.026, 0.3913, 0.6726], ["N", 0.2416, 0.2889, 0.8588], ["O", 0.4713, 0.4629, 0.959], ["Al", 0.7794, 0.1963, 0.8437], ["Al", 0.6836, 0.0124, 0.9445], ["Al", 0.1009, 0.8461, 0.7946], ["Ga", 0.9193, 0.2137, 0.9078], ["Ga", 0.5004, 0.4632, 0.7124], ["O", 0.8318, 0.6769, 0.9606], ["O", 0.1839, 0.0027, 0.7035], ["O", 0.9609, 0.1179, 0.7546], ["O", 0.5404, 0.1515, 0.8008], ["Al", 0.0306, 0.5431, 0.8889], ["N", 0.9976, 0.3591, 0.7156], ["Al", 0.2267, 0.2569, 0.6725], ["O", 0.4865, 0.8593, 0.7062], ["O", 0.9947, 0.3967, 0.91], ["Ga", 0.3423, 0.8211, 0.8912]]}, "structure_after_r2scan": {"lattice_angstrom": [[9.567, 5.524, 0.0], [-9.567, 5.524, 0.0], [0.0, 0.0, 45.875]], "sites_fractional": [["Ga", 0.9879, 0.5012, 0.6139], ["Ga", 0.1645, 0.8325, 0.611], ["Ga", 0.994, 0.9987, 0.6119], ["Ga", 0.167, 0.3471, 0.6141], ["Ga", 0.3378, 0.6766, 0.6113], ["Ga", 0.3202, 0.164, 0.6122], ["Ga", 0.4948, 0.5005, 0.6088], ["Ga", 0.6632, 0.8277, 0.6115], ["Ga", 0.5083, 0.004, 0.6122], ["Ga", 0.6587, 0.3322, 0.6089], ["Ga", 0.8259, 0.6631, 0.6103], ["Ga", 0.8409, 0.1761, 0.6131], ["N", 0.1631, 0.6659, 0.5987], ["N", 0.3355, 0.0023, 0.5996], ["N", 0.1576, 0.1714, 0.5982], ["N", 0.3302, 0.5058, 0.5966], ["N", 0.5041, 0.8398, 0.5968], ["N", 0.4885, 0.3285, 0.5973], ["N", 0.6633, 0.6665, 0.5957], ["N", 0.8289, 0.0014, 0.5991], ["N", 0.6715, 0.1703, 0.5977], ["N", 0.8264, 0.4985, 0.5962], ["N", 0.9967, 0.8334, 0.5979], ["N", 0.0012, 0.3424, 0.5981], ["Ga", 0.1658, 0.6655, 0.5557], ["Ga", 0.3344, 0.0007, 0.5557], ["Ga", 0.1651, 0.1682, 0.5556], ["Ga", 0.3318, 0.5002, 0.5548], ["Ga", 0.5007, 0.8341, 0.5548], ["Ga", 0.498, 0.3325, 0.5547], ["Ga", 0.6666, 0.667, 0.5542], ["Ga", 0.8326, 0.0005, 0.5558], ["Ga", 0.6681, 0.1668, 0.5552], ["Ga", 0.8335, 0.5, 0.5545], ["Ga", 0.9993, 0.8334, 0.5551], ["Ga", 0.0009, 0.3351, 0.5558], ["N", 0.0, 0.5, 0.541], ["N", 0.1667, 0.8333, 0.541], ["N", 0.0, 0.0, 0.541], ["N", 0.1667, 0.3333, 0.541], ["N", 0.3333, 0.6667, 0.541], ["N", 0.3333, 0.1667, 0.541], ["N", 0.5, 0.5, 0.541], ["N", 0.6667, 0.8333, 0.541], ["N", 0.5, 0.0, 0.541], ["N", 0.6667, 0.3333, 0.541], ["N", 0.8333, 0.6667, 0.541], ["N", 0.8333, 0.1667, 0.541], ["Ga", 0.0, 0.5, 0.4984], ["Ga", 0.1667, 0.8333, 0.4984], ["Ga", 0.0, 0.0, 0.4984], ["Ga", 0.1667, 0.3333, 0.4984], ["Ga", 0.3333, 0.6667, 0.4984], ["Ga", 0.3333, 0.1667, 0.4984], ["Ga", 0.5, 0.5, 0.4984], ["Ga", 0.6667, 0.8333, 0.4984], ["Ga", 0.5, 0.0, 0.4984], ["Ga", 0.6667, 0.3333, 0.4984], ["Ga", 0.8333, 0.6667, 0.4984], ["Ga", 0.8333, 0.1667, 0.4984], ["N", 0.1667, 0.6667, 0.4844], ["N", 0.3333, 1.0, 0.4844], ["N", 0.1667, 0.1667, 0.4844], ["N", 0.3333, 0.5, 0.4844], ["N", 0.5, 0.8333, 0.4844], ["N", 0.5, 0.3333, 0.4844], ["N", 0.6667, 0.6667, 0.4844], ["N", 0.8333, 1.0, 0.4844], ["N", 0.6667, 0.1667, 0.4844], ["N", 0.8333, 0.5, 0.4844], ["N", 0.0, 0.8333, 0.4844], ["N", 1.0, 0.3333, 0.4844], ["Ga", 0.1667, 0.6667, 0.4418], ["Ga", 0.3333, 1.0, 0.4418], ["Ga", 0.1667, 0.1667, 0.4418], ["Ga", 0.3333, 0.5, 0.4418], ["Ga", 0.5, 0.8333, 0.4418], ["Ga", 0.5, 0.3333, 0.4418], ["Ga", 0.6667, 0.6667, 0.4418], ["Ga", 0.8333, 1.0, 0.4418], ["Ga", 0.6667, 0.1667, 0.4418], ["Ga", 0.8333, 0.5, 0.4418], ["Ga", 0.0, 0.8333, 0.4418], ["Ga", 1.0, 0.3333, 0.4418], ["N", 0.0, 0.5, 0.4278], ["N", 0.1667, 0.8333, 0.4278], ["N", 0.0, 0.0, 0.4278], ["N", 0.1667, 0.3333, 0.4278], ["N", 0.3333, 0.6667, 0.4278], ["N", 0.3333, 0.1667, 0.4278], ["N", 0.5, 0.5, 0.4278], ["N", 0.6667, 0.8333, 0.4278], ["N", 0.5, 0.0, 0.4278], ["N", 0.6667, 0.3333, 0.4278], ["N", 0.8333, 0.6667, 0.4278], ["N", 0.8333, 0.1667, 0.4278], ["Ga", 0.0, 0.5, 0.3852], ["Ga", 0.1667, 0.8333, 0.3852], ["Ga", 0.0, 0.0, 0.3852], ["Ga", 0.1667, 0.3333, 0.3852], ["Ga", 0.3333, 0.6667, 0.3852], ["Ga", 0.3333, 0.1667, 0.3852], ["Ga", 0.5, 0.5, 0.3852], ["Ga", 0.6667, 0.8333, 0.3852], ["Ga", 0.5, 0.0, 0.3852], ["Ga", 0.6667, 0.3333, 0.3852], ["Ga", 0.8333, 0.6667, 0.3852], ["Ga", 0.8333, 0.1667, 0.3852], ["N", 0.1667, 0.6667, 0.3712], ["N", 0.3333, 1.0, 0.3712], ["N", 0.1667, 0.1667, 0.3712], ["N", 0.3333, 0.5, 0.3712], ["N", 0.5, 0.8333, 0.3712], ["N", 0.5, 0.3333, 0.3712], ["N", 0.6667, 0.6667, 0.3712], ["N", 0.8333, 1.0, 0.3712], ["N", 0.6667, 0.1667, 0.3712], ["N", 0.8333, 0.5, 0.3712], ["N", 0.0, 0.8333, 0.3712], ["N", 1.0, 0.3333, 0.3712], ["H", 0.3333, 1.0, 0.349], ["H", 0.1667, 0.1667, 0.349], ["H", 0.3333, 0.5, 0.349], ["H", 0.5, 0.8333, 0.349], ["H", 0.6667, 0.6667, 0.349], ["H", 0.6667, 0.1667, 0.349], ["H", 0.8333, 0.5, 0.349], ["H", 0.0, 0.8333, 0.349], ["H", 1.0, 0.3333, 0.349], ["Ga", 0.0046, 0.503, 0.0012], ["Ga", 0.1735, 0.8321, 0.0011], ["Ga", 0.0016, 0.9956, 1.0], ["Ga", 0.1697, 0.3268, 0.9994], ["Ga", 0.3326, 0.6576, 0.9994], ["Ga", 0.3363, 0.1625, 0.9997], ["Ga", 0.4997, 0.4942, 0.9997], ["Ga", 0.6712, 0.8341, 0.9997], ["Ga", 0.5066, 0.9978, 0.0012], ["Ga", 0.6691, 0.334, 0.0], ["Ga", 0.8359, 0.6668, 0.0014], ["Ga", 0.8382, 0.1679, 0.998], ["N", 0.1702, 0.666, 0.0153], ["N", 0.3397, 0.9981, 0.0146], ["N", 0.1681, 0.1611, 0.0141], ["N", 0.335, 0.4923, 0.0147], ["N", 0.5025, 0.8285, 0.0134], ["N", 0.5027, 0.3309, 0.0142], ["N", 0.6663, 0.6649, 0.0131], ["N", 0.8369, 0.0005, 0.0139], ["N", 0.6714, 0.1685, 0.0135], ["N", 0.8345, 0.4989, 0.0144], ["N", 0.0047, 0.8307, 0.0141], ["N", 0.0045, 0.3337, 0.0123], ["Ga", 0.1674, 0.6669, 0.057], ["Ga", 0.3342, 0.0001, 0.0568], ["Ga", 0.1669, 0.1661, 0.0564], ["Ga", 0.3334, 0.4988, 0.0566], ["Ga", 0.5, 0.8322, 0.0563], ["Ga", 0.5002, 0.3331, 0.0565], ["Ga", 0.6658, 0.6664, 0.0563], ["Ga", 0.834, 0.0005, 0.0562], ["Ga", 0.6676, 0.1674, 0.0563], ["Ga", 0.8332, 0.4997, 0.0568], ["Ga", 0.0011, 0.8335, 0.0567], ["Ga", 0.0007, 0.333, 0.0559], ["N", 0.0, 0.5, 0.0706], ["N", 0.1667, 0.8333, 0.0706], ["N", 0.0, 0.0, 0.0706], ["N", 0.1667, 0.3333, 0.0706], ["N", 0.3333, 0.6667, 0.0706], ["N", 0.3333, 0.1667, 0.0706], ["N", 0.5, 0.5, 0.0706], ["N", 0.6667, 0.8333, 0.0706], ["N", 0.5, 0.0, 0.0706], ["N", 0.6667, 0.3333, 0.0706], ["N", 0.8333, 0.6667, 0.0706], ["N", 0.8333, 0.1667, 0.0706], ["Ga", 0.0, 0.5, 0.1132], ["Ga", 0.1667, 0.8333, 0.1132], ["Ga", 0.0, 0.0, 0.1132], ["Ga", 0.1667, 0.3333, 0.1132], ["Ga", 0.3333, 0.6667, 0.1132], ["Ga", 0.3333, 0.1667, 0.1132], ["Ga", 0.5, 0.5, 0.1132], ["Ga", 0.6667, 0.8333, 0.1132], ["Ga", 0.5, 0.0, 0.1132], ["Ga", 0.6667, 0.3333, 0.1132], ["Ga", 0.8333, 0.6667, 0.1132], ["Ga", 0.8333, 0.1667, 0.1132], ["N", 0.1667, 0.6667, 0.1272], ["N", 0.3333, 1.0, 0.1272], ["N", 0.1667, 0.1667, 0.1272], ["N", 0.3333, 0.5, 0.1272], ["N", 0.5, 0.8333, 0.1272], ["N", 0.5, 0.3333, 0.1272], ["N", 0.6667, 0.6667, 0.1272], ["N", 0.8333, 1.0, 0.1272], ["N", 0.6667, 0.1667, 0.1272], ["N", 0.8333, 0.5, 0.1272], ["N", 0.0, 0.8333, 0.1272], ["N", 1.0, 0.3333, 0.1272], ["Ga", 0.1667, 0.6667, 0.1698], ["Ga", 0.3333, 1.0, 0.1698], ["Ga", 0.1667, 0.1667, 0.1698], ["Ga", 0.3333, 0.5, 0.1698], ["Ga", 0.5, 0.8333, 0.1698], ["Ga", 0.5, 0.3333, 0.1698], ["Ga", 0.6667, 0.6667, 0.1698], ["Ga", 0.8333, 1.0, 0.1698], ["Ga", 0.6667, 0.1667, 0.1698], ["Ga", 0.8333, 0.5, 0.1698], ["Ga", 0.0, 0.8333, 0.1698], ["Ga", 1.0, 0.3333, 0.1698], ["N", 0.0, 0.5, 0.1838], ["N", 0.1667, 0.8333, 0.1838], ["N", 0.0, 0.0, 0.1838], ["N", 0.1667, 0.3333, 0.1838], ["N", 0.3333, 0.6667, 0.1838], ["N", 0.3333, 0.1667, 0.1838], ["N", 0.5, 0.5, 0.1838], ["N", 0.6667, 0.8333, 0.1838], ["N", 0.5, 0.0, 0.1838], ["N", 0.6667, 0.3333, 0.1838], ["N", 0.8333, 0.6667, 0.1838], ["N", 0.8333, 0.1667, 0.1838], ["Ga", 0.0, 0.5, 0.2265], ["Ga", 0.1667, 0.8333, 0.2265], ["Ga", 0.0, 0.0, 0.2265], ["Ga", 0.1667, 0.3333, 0.2265], ["Ga", 0.3333, 0.6667, 0.2265], ["Ga", 0.3333, 0.1667, 0.2265], ["Ga", 0.5, 0.5, 0.2265], ["Ga", 0.6667, 0.8333, 0.2265], ["Ga", 0.5, 0.0, 0.2265], ["Ga", 0.6667, 0.3333, 0.2265], ["Ga", 0.8333, 0.6667, 0.2265], ["Ga", 0.8333, 0.1667, 0.2265], ["N", 0.1667, 0.6667, 0.2404], ["N", 0.3333, 1.0, 0.2404], ["N", 0.1667, 0.1667, 0.2404], ["N", 0.3333, 0.5, 0.2404], ["N", 0.5, 0.8333, 0.2404], ["N", 0.5, 0.3333, 0.2404], ["N", 0.6667, 0.6667, 0.2404], ["N", 0.8333, 1.0, 0.2404], ["N", 0.6667, 0.1667, 0.2404], ["N", 0.8333, 0.5, 0.2404], ["N", 0.0, 0.8333, 0.2404], ["N", 1.0, 0.3333, 0.2404], ["H", 0.3333, 1.0, 0.2626], ["H", 0.1667, 0.1667, 0.2626], ["H", 0.3333, 0.5, 0.2626], ["H", 0.5, 0.8333, 0.2626], ["H", 0.6667, 0.6667, 0.2626], ["H", 0.6667, 0.1667, 0.2626], ["H", 0.8333, 0.5, 0.2626], ["H", 0.0, 0.8333, 0.2626], ["H", 1.0, 0.3333, 0.2626], ["O", 0.6035, 0.0443, 0.8532], ["Ga", 0.3731, 0.0789, 0.7778], ["N", 0.2802, 0.6338, 0.7517], ["Ga", 0.7986, 0.6551, 0.8914], ["Al", 0.3432, 0.1326, 0.712], ["O", 0.9712, 0.9705, 0.6533], ["O", 0.7989, 0.3491, 0.7625], ["Al", 0.5096, 0.9958, 0.7261], ["O", 0.2768, 0.9139, 0.8017], ["O", 0.2229, 0.3243, 0.7444], ["O", 0.8721, 0.5537, 0.9087], ["O", 0.6733, 0.3767, 0.959], ["Al", 0.1709, 0.6596, 0.9473], ["N", 0.7505, 0.6046, 0.8532], ["O", 0.0471, 0.8834, 0.7615], ["Al", 0.9008, 0.0664, 0.673], ["Al", 0.2384, 0.5082, 0.7838], ["Al", 0.3581, 0.5561, 0.6665], ["Ga", 0.2829, 0.4579, 0.869], ["O", 0.999, 0.0014, 0.8597], ["O", 0.666, 0.5175, 0.6937], ["Al", 0.9602, 0.2083, 0.7889], ["Al", 0.0637, 0.2377, 0.7282], ["O", 0.0085, 0.1272, 0.815], ["O", 0.5666, 0.0205, 0.6521], ["O", 0.1866, 0.298, 0.9588], ["Al", 0.3613, 0.9948, 0.9466], ["O", 0.4805, 0.5107, 0.6482], ["Al", 0.5809, 0.5683, 0.8364], ["Al", 0.9039, 0.9258, 0.7614], ["Ga", 0.3413, 0.2402, 0.8337], ["Al", 0.1803, 0.6623, 0.8371], ["O", 0.7321, 0.0361, 0.9073], ["Al", 0.607, 0.1764, 0.6729], ["O", 0.1416, 0.8245, 0.6515], ["O", 0.8082, 0.9134, 0.7924], ["O", 0.3892, 0.9863, 0.9086], ["Al", 0.9363, 0.4961, 0.7826], ["O", 0.3659, 0.2888, 0.6956], ["O", 0.9809, 0.7206, 0.698], ["O", 0.7434, 0.9953, 0.6904], ["Al", 0.0346, 0.996, 0.8954], ["Al", 0.7668, 0.4651, 0.6699], ["Ga", 0.1154, 0.547, 0.7293], ["Al", 0.3487, 0.7931, 0.7804], ["Al", 0.8936, 0.9361, 0.8277], ["Al", 0.8066, 0.2846, 0.7272], ["O", 0.4875, 0.2868, 0.907], ["O", 0.5015, 0.8037, 0.8942], ["O", 0.7726, 0.3303, 0.8589], ["O", 0.9668, 0.8259, 0.819], ["Al", 0.1555, 0.1315, 0.9422], ["O", 0.775, 0.6158, 0.6484], ["Al", 0.6484, 0.9397, 0.8745], ["Al", 0.5795, 0.8805, 0.6729], ["N", 0.3438, 0.1494, 0.9586], ["Al", 0.4414, 0.9934, 0.8315], ["N", 0.1911, 0.3882, 0.6569], ["N", 0.291, 0.6076, 0.9609], ["N", 0.4728, 0.6033, 0.6992], ["O", 0.1643, 0.5983, 0.6907], ["O", 0.6125, 0.6599, 0.804], ["O", 0.7209, 0.885, 0.8452], ["O", 0.5191, 0.9953, 0.9596], ["Ga", 0.624, 0.8346, 0.8053], ["Al", 0.6369, 0.6295, 0.6679], ["Al", 0.8231, 0.8131, 0.9417], ["O", 0.7399, 0.3115, 0.6949], ["O", 0.3281, 0.429, 0.7958], ["O", 0.3875, 0.9357, 0.7541], ["O", 0.2781, 0.6507, 0.8076], ["N", 0.951, 0.4969, 0.6552], ["Al", 0.3434, 0.3204, 0.7693], ["O", 0.2924, 0.1754, 0.7963], ["Al", 0.6811, 0.187, 0.7795], ["O", 0.2209, 0.8342, 0.9611], ["O", 0.5009, 0.8947, 0.804], ["Ga", 0.6269, 0.6445, 0.7639], ["Al", 0.3716, 0.127, 0.8912], ["O", 0.383, 0.711, 0.6503], ["Al", 0.9133, 0.6498, 0.8314], ["O", 0.9962, 0.5509, 0.9621], ["O", 0.004, 0.978, 0.9598], ["O", 0.8056, 0.7493, 0.7453], ["Al", 0.8373, 0.5233, 0.9457], ["Al", 0.4967, 0.321, 0.9437], ["Al", 0.0696, 0.6693, 0.6739], ["O", 0.174, 0.6818, 0.9094], ["O", 0.6337, 0.3122, 0.6487], ["O", 0.8134, 0.4944, 0.8086], ["O", 0.0582, 0.6657, 0.8043], ["O", 0.5616, 0.7658, 0.7573], ["O", 0.7021, 0.8634, 0.9583], ["Al", 0.3152, 0.47, 0.9461], ["Al", 0.0549, 0.1796, 0.8512], ["O", 0.0257, 0.1314, 0.9144], ["Al", 0.9578, 0.7322, 0.7348], ["O", 0.1672, 0.5299, 0.8625], ["O", 0.9194, 0.8324, 0.9089], ["O", 0.9048, 0.2071, 0.6525], ["O", 0.0438, 0.399, 0.7857], ["Al", 0.5111, 0.6475, 0.8981], ["O", 0.2038, 0.0638, 0.9086], ["O", 0.6693, 0.1158, 0.7432], ["O", 0.6669, 0.6785, 0.914], ["O", 0.7972, 0.177, 0.805], ["O", 0.3496, 0.5047, 0.909], ["O", 0.523, 0.389, 0.8304], ["O", 0.9915, 0.6021, 0.7492], ["O", 0.3169, 0.8295, 0.8521], ["O", 0.909, 0.1896, 0.864], ["O", 0.6564, 0.7941, 0.6521], ["O", 0.3865, 0.193, 0.7475], ["Al", 0.1174, 0.9558, 0.6688], ["O", 0.0244, 0.6395, 0.8581], ["O", 0.2453, 0.1265, 0.6507], ["O", 0.3812, 0.1064, 0.8528], ["O", 0.5195, 0.462, 0.7528], ["O", 0.4776, 0.0986, 0.7004], ["O", 0.8182, 0.1584, 0.9586], ["O", 0.4757, 0.5917, 0.8611], ["O", 0.0599, 0.1578, 0.6942], ["Al", 0.4396, 0.7006, 0.7278], ["Ga", 0.6911, 0.4097, 0.8411], ["Al", 0.0259, 0.3904, 0.6734], ["N", 0.2352, 0.2806, 0.8592], ["O", 0.4669, 0.458, 0.9591], ["Al", 0.772, 0.1895, 0.8439], ["Al", 0.6786, 0.0066, 0.9446], ["Al", 0.0968, 0.839, 0.795], ["Ga", 0.9133, 0.2077, 0.9077], ["Ga", 0.496, 0.4552, 0.7128], ["O", 0.8262, 0.671, 0.9606], ["O", 0.1818, 0.997, 0.7034], ["O", 0.9544, 0.1103, 0.7553], ["O", 0.535, 0.1446, 0.8011], ["Al", 0.0247, 0.5359, 0.8888], ["N", 0.9922, 0.3509, 0.716], ["Al", 0.2212, 0.2491, 0.673], ["O", 0.4791, 0.8503, 0.7058], ["O", 0.9877, 0.3906, 0.9104], ["Ga", 0.335, 0.8149, 0.8911]]}, "definitions": "The barrier for holes is the channel's valence edge less the insulator's, and that for electrons is the insulator's conduction edge less the channel's. By our own rule, the glass's valence edge passes over one filled level for every 20 anions, which in oxides usually puts it 0.2 to 0.7 eV under the highest, and with nitrogen can put it further. Its conduction edge passes over up to as many empty levels that are spread over fewer than ten atoms.", "run_times": ["r²SCAN and HSE06 on the channel's crystal (4 atoms): 11 s on 16 vCPUs (Intel Xeon).", "melt, quench and vibrations of the glass with PET-MAD, 6 runs (124 atoms): 2,200 to 2,322 s each on 4 vCPUs (AMD EPYC).", "r²SCAN relaxation of the glass in the DFT code, 6 runs (124 atoms): 117 to 654 s each on 16 vCPUs (AMD EPYC, Intel Xeon).", "levels of the glass in the DFT code, once with HSE06 and twice with dielectric-dependent PBE0, 6 runs (124 atoms): 199 to 460 s each on 16 vCPUs (AMD EPYC, Intel Xeon).", "melt and quench of the insulator on the channel with PET-MAD, 10 runs (310 atoms): 1,285 to 2,459 s each on 16 vCPUs (AMD EPYC).", "r²SCAN relaxation of the stack in the DFT code, 10 runs (400 atoms): 300 to 964 s each on 16 vCPUs (AMD EPYC, Intel Xeon)."]}